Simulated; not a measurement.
{"formula": "Ba3LaInO6", "space_group": "R-3c", "property": "lattice thermal conductivity", "of": {"temperature_K": 600}, "method": {"name": "the phonons' Boltzmann equation with three-phonon, four-phonon and isotope scattering, and wave-like tunnelling between branches, on forces from r²SCAN", "program": "The DFT code, phono3py 4.13 and FourPhonon 1.3, with our own scripts for the force constants", "known_error": "In our test of r²SCAN near 300 K on 7 crystals with such strongly damped phonons, it was typically a factor of 1.4 from the measured value, and mostly too low."}, "notes": ["The crystal is taken as perfectly ordered, and any mixing of its elements on one kind of site, as in a solid solution, would usually lower the conductivity, and greatly if their masses differ widely.", "The conductivity is a mean over directions, for the perfect lattice as it is at 0 K, whether or not that survives to this temperature.", "The force constants were fitted to the forces in 64 randomly displaced supercells, with Born charges found by perturbation theory with r²SCAN.", "The strongest bonds set the cubic forces' share, which says little of a loosely held atom.", "The carriers' medians are weighted by the heat that each mode carries, and that of the free path needn't be the product of the other two. These medians follow whichever modes still carry the heat, so more scattering can raise them.", "Branches are counted from the lowest at each wavevector.", "The phonons' mesh has 375 wavevectors, and a listed mode's share of the heat is that of all its equivalent wavevectors together. The modes nearest Γ also stand for the longer waves that the mesh misses, so their shares, and those of the lowest frequencies, depend on the mesh.", "Tunnelling between branches is in the conductivity, and is left out of the shares of the heat and of the medians.", "Wavevectors q are in the reciprocal axes of the conventional cell.", "The remaining notes are on the crystal's structure and ground state.", "The gap in r²SCAN is typically 20 to 30% too narrow, by our tests."], "caution": "Some of these results are doubtful; see the notes after them.", "values": {"conductivity_W_per_m_K": 1.9, "conductivity_by_axis_W_per_m_K": {"a": 1.5, "b": 1.5, "c": 2.6}, "isotopically_pure_conductivity_W_per_m_K": 1.9, "conductivity_in_100_nm_grains_W_per_m_K": 1.6, "conductivity_by_axis_within_one_100_nm_grain_W_per_m_K": {"a": 1.3, "b": 1.3, "c": 2.3}, "frequency_below_which_heat_is_carried_in_100_nm_grains_cm-1": {"50%": 58, "90%": 218}, "percent_of_heat_by_the_lowest_three_branches_in_100_nm_grains": 58, "lattice_thermal_diffusivity_mm2_per_s": 0.84, "isochoric_heat_capacity_MJ_per_m3_K": 2.26, "heat_carriers": {"median_free_path_nm": 9.6, "median_speed_km_per_s": 2.3, "median_lifetime_ps": 3.7, "percent_of_heat_capacity_that_carries_half_the_heat": 0.94}, "frequency_below_which_heat_is_carried_cm-1": {"50%": 47, "90%": 208}, "percent_of_heat_by_frequency_cm-1": {"0 to 50": 52, "50 to 100": 23, "100 to 150": 9, "150 to 200": 5, "200 to 250": 4, "250 to 300": 2, "over 300": 5}, "percent_of_heat_by_branch": {"1": 20, "2": 25, "3": 20, "4": 3, "5": 1, "6": 1, "7 to 66": 31}, "modes_that_carry_the_most_heat": [{"branch": 3, "at": "q = (1/5, 0, 0)", "equivalent_wavevectors": 6, "frequency_cm-1": 34, "speed_km_per_s": 4.5, "lifetime_ps": 11, "percent_of_heat": 5.5}, {"branch": 2, "at": "q = (1/5, 0, 0)", "equivalent_wavevectors": 6, "frequency_cm-1": 18, "speed_km_per_s": 2.5, "lifetime_ps": 26, "percent_of_heat": 3.9}, {"branch": 3, "at": "q = (0, 0, 1/5)", "equivalent_wavevectors": 2, "frequency_cm-1": 31, "speed_km_per_s": 5.4, "lifetime_ps": 17, "percent_of_heat": 3.1}, {"branch": 1, "at": "q = (1/5, 0, 0)", "equivalent_wavevectors": 6, "frequency_cm-1": 17, "speed_km_per_s": 2.3, "lifetime_ps": 24, "percent_of_heat": 3.1}, {"branch": 2, "at": "q = (1/5, 0, 1/5)", "equivalent_wavevectors": 6, "frequency_cm-1": 27, "speed_km_per_s": 2.9, "lifetime_ps": 18, "percent_of_heat": 2.9}, {"branch": 2, "at": "q = (0, 1/5, 1/5)", "equivalent_wavevectors": 6, "frequency_cm-1": 27, "speed_km_per_s": 2.8, "lifetime_ps": 18, "percent_of_heat": 2.9}, {"branch": 3, "at": "q = (0, 1/5, 1/5)", "equivalent_wavevectors": 6, "frequency_cm-1": 41, "speed_km_per_s": 4.4, "lifetime_ps": 7.0, "percent_of_heat": 2.7}, {"branch": 3, "at": "q = (1/5, 0, 1/5)", "equivalent_wavevectors": 6, "frequency_cm-1": 43, "speed_km_per_s": 4.4, "lifetime_ps": 6.6, "percent_of_heat": 2.5}], "heat_capacity_weighted_anharmonic_linewidth_percent_of_frequency": 7.2, "cubic_forces_at_classical_thermal_displacements_percent_of_harmonic": 23, "four_phonon_percent_of_heat_carrying_phonons_scattering": 13, "tunnelling_percent_of_conductivity": 28}, "structure": {"cell": {"a": 10.523, "c": 12.231}, "sites": [["Ba", "18e", 0.3638, 0, 0.25], ["La", "6a", 0, 0, 0.25], ["In", "6b", 0, 0, 0], ["O", "36f", 0.0207, 0.1761, 0.3883]], "relaxed_in": "r²SCAN", "starting_structure": "a guess, made by putting other elements into another crystal's structure, and relaxing or resizing it with learned potentials"}, "ground_state": {"method": "r²SCAN", "program": "dft", "energy_above_hull_meV_per_atom": 0, "magnetic_order": "none"}, "notes_on_the_results": {"notes": ["The conductivity would be 13% higher without four-phonon scattering, and unchanged in the relaxation-time approximation.", "Our own correction for the longest sound waves, which phono3py's mesh samples poorly, gives 10% of the conductivity.", "The grains' walls are taken to scatter every phonon. The conductivity in grains includes 0.54 W/(m K) of tunnelling, which was calculated again with the walls' scattering added to the modes' widths. The values by axis within one grain include tunnelling.", "Tunnelling isn't calculated again for the mean values without four-phonon scattering and with one isotope of each element, but is held at 0.54 W/(m K).", "By the fitted force constants, the lowest optical mode at Γ is 69 cm⁻¹, moving the atoms mostly perpendicular to c, with 51% of its kinetic energy on Ba and 43% on La; and the lowest mode of the waves that double the cell, at q = (1/2, 0, 1/2), is 49 cm⁻¹, moving the atoms mostly perpendicular to c, with 55% of its kinetic energy on Ba, 25% on La and 11% on In. A mode can be low because its atoms are heavy, so these shares needn't show which atom is held most loosely.", "At 600 K its phonons are strongly damped. Heat then also shifts their frequencies, which is left out, and can change the value by a third or more.", "A separate calculation of its harmonic spectrum, by frozen waves, found no imaginary mode at its own wavevectors."]}, "run_times": {"this_property": ["Drawing of randomly displaced supercells: 2 s on 4 vCPUs (AMD EPYC).", "r²SCAN single point, 68 runs: from 9 s (66 atoms, 4 k-points) to 42 s (110 atoms, 2×2×2 k-mesh) on 16 vCPUs, summing to 18 min.", "r²SCAN DFPT permittivity and Born charges with their ground state (22 atoms, 32 k-points, further k-points of its own for the field's response): 14 s on 16 vCPUs (AMD EPYC).", "phono3py and FourPhonon, phonon Boltzmann transport with three-phonon scattering and randomly sampled four-phonon processes, after a fit of force constants to given forces (22 atoms, 375 three-phonon q-points): 6.0 min on 16 vCPUs (AMD EPYC).", "Together these used 6.6 vCPU-hours."]}}